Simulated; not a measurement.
{"formula": "Nb3P2", "space_group": "Pnma", "property": "plasma frequency and Fermi velocity", "method": {"name": "r²SCAN", "program": "The DFT code and BoltzTraP2 26.3.1", "known_error": "In our tests on 28 metals, its plasma frequencies missed the measured ones by 13% in the median and were mostly too high, most of all in the magnets Fe and FeSn, at 1.7 and 2.6 times the measured."}, "notes": ["BoltzTraP2 interpolated the bands from 2051 irreducible k-points. The sums over the Fermi surface are at 300 K, without spin–orbit coupling. The plasma frequency is Drude's, unscreened. All electrons are taken to have one mean free path λ, which isn't calculated. Correlations that make electrons heavier are left out."], "structure": {"cell": {"a": 9.777, "b": 3.435, "c": 9.482}, "sites": [["Nb", "4c", 0.0524, 0.25, 0.1235], ["Nb", "4c", 0.2087, 0.25, 0.7943], ["Nb", "4c", 0.3815, 0.25, 0.0716], ["P", "4c", 0.3006, 0.25, 0.4951], ["P", "4c", 0.4608, 0.25, 0.8223]], "relaxed_in": "r²SCAN", "starting_structure": "a calculated one from the Alexandria database"}, "values": {"plasma_frequency_eV": 3.02, "rms_fermi_velocity_1e5_m_per_s": 3.27, "resistivity_times_mean_free_path_1e-16_ohm_m2": 19.2, "lowest_plasma_frequency_eV": 2.98, "highest_plasma_frequency_eV": 3.1, "resistivity_times_mean_free_path_along_best_axis_1e-16_ohm_m2": 18.1, "resistivity_times_mean_free_path_along_worst_axis_1e-16_ohm_m2": 20.5}, "ground_state": {"method": "r²SCAN", "program": "dft", "energy_above_hull_meV_per_atom": 33, "magnetic_order": "none"}, "notes_on_the_results": {"notes": ["The plasma frequency is 3.10 eV along b, 2.98 along c and 2.98 along a, with a root mean square of 3.02. On their own k-mesh, these sums have 0.52 states per eV and atom at the Fermi level.", "The resistivity times λ is 18.1 × 10⁻¹⁶ Ω m² along b, 19.1 along c and 20.5 along a, with a harmonic mean of 19.2."]}, "run_times": {"this_property": ["r²SCAN single point with band energies, 11 runs (20 atoms, 144 k-points): from 13 s (bands at 56 k-points) to 48 s (bands at 800 k-points) on 16 vCPUs (AMD EPYC), summing to 6.0 min.", "BoltzTraP2, band interpolation and Boltzmann transport, 5 runs (20 atoms, 11 bands): from 3 s (56 irreducible k-points) to 26 s (2,051 irreducible k-points) on 4 vCPUs (AMD EPYC), summing to 43 s.", "Together these used 1.7 vCPU-hours."]}}